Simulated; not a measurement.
{"formula": "AgGaO2", "space_group": "I-42d", "property": "relaxed structure and formation energy", "method": {"name": "r²SCAN", "program": "dft", "known_error": "On oxides and halides in our tests, it missed measured formation enthalpies by 0.07 eV per atom and volumes by 1% on average. Its competing phases and elements may have used any of our builds. Put on one zero, their energies agreed within 0.13 meV per atom in nine of ten, but about one magnetic run in fifty ended in another state."}, "notes": ["A learned potential took the relaxation's first steps, and DFT finished it. No distortion of lower symmetry was looked for, except any that an order of spins or orbitals brings, so the crystal may be unstable against one.", "The hull is built from a list of measured and predicted phases of these elements, in the same method. Most of those were relaxed by a learned potential and then loosely by DFT, which in a few left the potential's cell as it was.", "In our tests the cohesive energies of 22 transition metals missed by 0.4 eV per atom on average, and a compound carries its elements' errors in proportion.", "The formation energy is relative to fcc Ag, α-Ga and O₂ molecules.", "r²SCAN puts Cu's and Ag's filled d levels too high, so such a compound's gap is typically 0.8 to 1.5 eV too narrow, and can close."], "caution": "Some of these results are doubtful; see the notes after them.", "structure": {"cell": {"a": 5.113, "c": 8.275}, "sites": [["Ag", "4a", 0, 0, 0], ["Ga", "4b", 0, 0, 0.5], ["O", "8d", 0.3373, 0.25, 0.125]], "relaxed_in": "r²SCAN", "before_relaxation": {"source": "a calculated one from the Open Quantum Materials Database", "space_group": "I-42d", "cell": {"a": 5.113, "c": 8.453}, "sites": [["Ag", "4a", 0, 0, 0], ["Ga", "4b", 0, 0, 0.5], ["O", "8d", 0.3367, 0.25, 0.125]]}}, "values": {"formation_energy_eV_per_atom": -1.334, "energy_above_hull_meV_per_atom": 88, "cohesive_energy_eV_per_atom": 4.18, "band_gap_eV": 0.45, "gap_is_direct": false, "least_direct_gap_eV": 0.57, "density_g_per_cm3": 6.43, "volume_Å3_per_atom": 13.52, "magnetic_order": "none", "dimensions_of_bonding": 3, "is_polar": false, "nearest_neighbours_Å": {"Ga–O": 1.84, "Ag–O": 2.38}, "neighbours": {"Ag": "4 O at 2.38 Å [AgO₄, with angles of 101 and 129°]", "Ga": "4 O at 1.84 Å [GaO₄ tetrahedron]", "O": "2 Ga at 1.84 Å (126° apart) and 2 Ag at 2.38 Å"}, "shortest_distances_of_other_pairs_Å": {"Ag–Ag": 3.29, "Ag–Ga": 3.29, "Ga–Ga": 3.29}, "lowest_mixture_of_other_formulas": [{"formula": "Ga2O3", "space_group": "C2/m", "share_of_atoms": 0.625, "formation_energy_eV_per_atom": -2.087, "structure_is_from": "the Materials Project"}, {"formula": "Ag2O", "space_group": "Pn-3m", "share_of_atoms": 0.375, "formation_energy_eV_per_atom": -0.148, "structure_is_from": "the Materials Project"}], "energy_above_that_mixture_meV_per_atom": 25}, "measured": ["Measured on AgGaO2 (α, R-3m): band gap 2.4 eV.", "Measured on GaAgO2 (Pna21): band gap 2.19 eV (powder).", "Measured on AgGaO2 (β, cristobalite type): band gap 2.18 eV.", "Measured on AgGaO2 (β, cristobalite structure, Pna21): band gap 2.18 eV.", "Measured on GaAgO2 (Pna21): volume 13.59 Å³/atom (293 K, diffraction)."], "notes_on_the_results": {"notes": ["With a gap as narrow as this crystal's, r²SCAN can put the wrong valley lowest, as it does in Ge.", "Through its 4 O, Ag shares corners with 4 Ag (Ag–O–Ag 87°) and 8 Ga. Through its 4 O, Ga shares corners with 8 Ag and 4 Ga (Ga–O–Ga 126°).", "The crystal lies 88 meV per atom above another structure of this formula, one from the Materials Project in space group P6_3/mmc. That structure has a formation energy of −1.423 eV per atom and 12.0 Å³ per atom, and is listed with 8 atoms in its primitive cell. On its own mesh of k-points, that structure's gap is 1.1 eV in r²SCAN. The Materials Project or the COD lists a sample in that space group.", "No lower state came from starting with parallel or opposed spins.", "The band gap is indirect, from a point near k = (0.49, 0, 0) to Γ. The least direct gap lies at Γ. Here k is in the reciprocal axes of the conventional cell."]}, "run_times": {"relaxation_and_ground_state": ["The learned potential PET-MAD, first guess at the structure, which DFT may not use (8 atoms): 15 s on 4 vCPUs (AMD EPYC).", "r²SCAN single point, 5 runs (8 atoms): from 6 s (5×5×5 k-mesh, light settings) to 13 s (8×8×8 k-mesh) on 4 vCPUs (AMD EPYC), summing to 48 s.", "r²SCAN relaxation (8 atoms, 200 k-points, 5 steps): 18 s on 4 vCPUs (AMD EPYC).", "r²SCAN single point with band energies, 2 runs (8 atoms, 200 k-points): 11 s (bands at 20 k-points) and 19 s (bands at 106 k-points) on 4 vCPUs (AMD EPYC).", "Together these used 7.4 vCPU-minutes."]}}